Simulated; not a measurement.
{"material": "amorphous SiO₂/largely crystalline HfO₂ with an oxide layer of Dy, at 3.6×10¹⁴ cations/cm²", "family": "thinner and thicker dipole layers between amorphous silica and largely crystalline hafnia", "design": {"dopant": "Dy", "codopant": null, "share": 50, "cations": 4}, "added_cations_1e14_per_cm2": {"Dy": 3.63}, "method": "Learned potentials made this structure. NEP89 quenched the two films, and PET-MAD relaxed them, and then, with every mass set to 25 u, melted the middle of the stack at 5000 K, held it at 3200 K for 4.5 ps, cooled it to 1400 K in 9 ps and then to 100 K, and relaxed it. r²SCAN in our DFT code at 500 eV (PAW, Γ point, dipole correction) then relaxed it for up to 12 steps, towards 0.12 eV/Å. Atoms tagged 0 stayed where the potentials put them, and those tagged 2 moved as one body. The undoped stacks' and crystalline oxides' values were calculated beforehand in our DFT code, with the same PAW files. A threshold shift is the vacuum step of a blank, which is the same stack with a layer of HfO₂, less this stack's. The learned potential is poor for open 4f shells, so it melted Y in place of Dy, and only the DFT relaxation tells the two apart. There Dy is trivalent, with its 4f electrons held in the core, so their levels are left out of the gap. The blank's layer has as many cations as this one. What HSE06 adds to the blank is taken from a blank with eight. No cell was tested for whether bonds still join the silica to the hafnia.", "check_against_measurements": "At this dose the method failed its check. With La, Al and Y, mean shifts from the blank were 0.165 V off, where predicting no shift gives 0.166, though the three came out in the measured order. From the stack with no layer, which wasn't the check's zero, they were 0.05 V off. The measured values were interpolated or scaled from other doses, and the other elements and quantities are unchecked at this one. Measured with Dy alone, in other stacks: about −0.25 V from a 1 nm cap, of which an unknown share reached the interface (Van Elshocht et al., Journal of Vacuum Science and Technology B 27, 209, 2009).", "limits": "There is no silicon channel, gate metal or fixed charge, and the layer was put at the interface by hand. The potentials have no explicit long-range electrostatics. PET-MAD's energies favour large dipoles more than r²SCAN's do, so it probably exaggerates differences between layers. The slab's free faces can set its gap. The melt's height is fixed by an assumed volume for each oxide, which the added thickness mostly repeats.", "note": "This is one small glass. Its step scatters from glass to glass by 0.6 to 1.2 V, depending on the layer, so only the mean of many is a prediction. A state's shares are as our DFT code divides it among the atoms, and another division would give other shares.", "caution": "Some of these results are doubtful; see the notes after them.", "zero_of_the_shifts": "The blank only adds HfO₂ to HfO₂, which should shift nothing, yet its vacuum step lies 0.21 ± 0.05 V from that of the stack with no layer, for an unknown cause. So the zero of these shifts is unsure by about that much, and those from the blank were mostly more negative than the measured ones. This layer's mean shift is negative from the blank and positive from the stack with no layer, so the calculation doesn't show which way it moves a threshold.", "threshold_shift_of_all_cells_V": {"mean": -0.096, "standard_error": 0.072, "cells": 127, "mean_from_the_stack_with_no_layer": 0.116}, "r2SCAN": {"vacuum_step_hafnia_less_silica_eV": -1.067, "slab_gap_eV": 3.738, "highest_filled_state_shares": {"O": 0.95, "Si": 0.0, "Hf": 0.03, "Dy": 0.02}, "lowest_empty_state_shares": {"O": 0.55, "Si": 0.43, "Hf": 0.0, "Dy": 0.01}, "threshold_shift_V": -0.443, "largest_force_left_eV_per_angstrom": 0.114, "dopants": {"Dy": {"effective_coordination_number": 5.3, "oxygen_bond_angstrom": 2.258, "share_of_its_oxygens_on_Si": 0.45, "share_of_its_oxygens_on_Hf": 0.6}}, "Si_O_Si_bridges": 43, "oxygens_on_one_Si": 10, "O_O_bonds": 0}, "structure_from_the_learned_potentials": {"cell_angstrom": [10.5, 10.5, 28.0], "elements": "O O O O O O Si O Si Si Si O O O O O Si Si Si O O O O O O Si Si Si O O O Si O O O O Si O O O O Si O O O O Si Si O O Si Si O O Si O O O O O Si Si Si Si O O O Si O O O Si O O Hf O O Hf O Hf O O O Hf O Hf O O O O Hf O Hf Hf Hf Hf O O O O O O Hf O O O Hf O Hf O O O O Hf O O Hf Hf O O O Hf O O Hf O Hf O O O Hf Hf O O O Hf Hf O O O O Hf O O Dy Dy Dy O O O Dy O O O", "tags": "1011100110110100010100100110001000010111100100001000111100111110010101012111221222212211122121112112112221111211222212122112211221112212211122211111111111", "positions_angstrom": [[7.99, 2.706, 9.687], [5.072, 6.774, 6.446], [5.521, 6.159, 9.978], [8.434, 4.593, 11.587], [0.145, 6.411, 10.381], [7.881, 7.636, 6.109], [1.552, 8.604, 6.451], [6.013, 8.723, 10.608], [3.964, 5.697, 9.775], [4.148, 9.952, 6.284], [8.185, 0.493, 11.694], [2.959, 6.799, 10.321], [2.979, 3.093, 6.353], [3.995, 2.329, 12.343], [3.766, 5.393, 8.176], [9.77, 1.144, 8.541], [4.413, 2.364, 6.585], [5.801, 9.178, 12.148], [8.202, 1.289, 8.944], [3.689, 4.323, 10.621], [1.189, 4.68, 7.935], [5.832, 3.13, 6.277], [1.993, 0.634, 12.05], [2.469, 7.542, 7.316], [9.342, 5.638, 5.388], [9.045, 5.65, 10.519], [3.597, 0.854, 11.822], [9.357, 4.074, 5.834], [6.7, 7.83, 8.3], [0.802, 9.751, 7.315], [0.815, 8.902, 12.639], [0.252, 5.694, 8.796], [4.373, 0.968, 5.736], [9.897, 6.681, 7.796], [2.63, 5.498, 5.853], [8.007, 6.88, 10.368], [3.447, 0.871, 8.738], [7.906, 2.012, 12.167], [0.737, 9.927, 10.006], [6.039, 3.456, 11.137], [9.02, 1.71, 14.849], [7.42, 2.819, 6.557], [1.883, 1.278, 8.554], [8.286, 4.381, 15.49], [0.444, 3.66, 5.746], [4.423, 2.023, 8.173], [1.805, 4.212, 6.478], [0.62, 0.262, 8.554], [0.699, 4.075, 15.765], [3.784, 10.035, 7.876], [9.432, 7.019, 6.255], [6.34, 7.835, 6.723], [7.164, 10.072, 12.586], [9.551, 4.705, 9.317], [6.539, 7.396, 9.842], [0.717, 7.874, 15.301], [8.34, 2.939, 5.148], [7.462, 1.465, 7.49], [4.85, 4.868, 12.96], [3.856, 0.661, 10.253], [4.626, 3.765, 11.841], [8.062, 2.807, 15.616], [0.28, 9.13, 14.301], [3.541, 6.37, 6.901], [8.438, 3.956, 7.232], [7.856, 0.198, 10.101], [2.795, 9.296, 5.579], [7.608, 3.242, 11.159], [5.598, 9.187, 6.159], [9.764, 0.31, 11.958], [0.24, 7.899, 5.712], [0.725, 10.226, 11.614], [7.74, 3.077, 20.833], [2.99, 7.15, 13.899], [9.792, 4.747, 17.073], [5.724, 7.864, 13.006], [7.739, 10.078, 20.834], [3.901, 1.323, 21.331], [8.928, 1.253, 19.283], [1.236, 6.572, 22.426], [7.783, 1.325, 22.791], [10.268, 6.574, 21.032], [10.267, 3.074, 21.034], [7.65, 2.835, 18.788], [2.53, 4.823, 22.802], [1.236, 3.072, 22.426], [3.331, 4.888, 19.056], [5.82, 6.225, 18.04], [3.79, 9.981, 17.183], [7.783, 4.825, 22.789], [6.49, 3.072, 22.42], [1.038, 5.504, 13.458], [9.153, 4.824, 21.318], [2.209, 2.939, 18.722], [4.495, 4.851, 17.307], [10.12, 8.164, 17.158], [0.09, 1.323, 22.846], [6.662, 1.972, 15.628], [5.576, 7.483, 15.693], [5.344, 1.322, 22.852], [3.629, 8.323, 19.232], [6.411, 9.953, 16.842], [1.236, 10.072, 22.426], [0.089, 4.824, 22.848], [2.49, 6.576, 20.844], [8.544, 4.814, 19.028], [4.797, 6.503, 14.157], [8.763, 6.668, 17.075], [5.062, 8.306, 17.394], [10.266, 10.072, 21.035], [3.424, 6.841, 17.177], [0.797, 6.272, 17.276], [5.014, 10.073, 21.039], [6.49, 6.572, 22.42], [2.531, 1.326, 22.803], [5.343, 8.322, 22.851], [2.25, 6.799, 18.704], [9.153, 1.323, 21.319], [9.022, 8.298, 19.126], [2.488, 3.077, 20.843], [7.741, 6.577, 20.833], [7.586, 6.705, 18.745], [1.165, 8.593, 18.395], [2.531, 8.325, 22.8], [3.902, 8.322, 21.329], [0.904, 10.498, 14.857], [1.779, 5.854, 15.189], [5.343, 4.823, 22.851], [7.782, 8.324, 22.788], [1.351, 1.175, 17.935], [2.511, 10.166, 18.67], [7.747, 10.095, 18.602], [0.089, 8.322, 22.848], [5.014, 3.073, 21.039], [3.419, 3.041, 17.144], [6.49, 10.072, 22.421], [9.154, 8.323, 21.318], [8.891, 2.715, 17.135], [3.618, 1.325, 19.252], [6.489, 8.475, 18.879], [5.015, 6.572, 21.037], [3.901, 4.822, 21.33], [2.488, 10.079, 20.844], [0.559, 3.905, 18.455], [5.078, 1.44, 17.207], [1.754, 6.881, 12.07], [7.721, 10.333, 15.112], [3.737, 5.105, 15.423], [4.54, 10.183, 12.458], [9.188, 9.05, 14.288], [0.416, 1.758, 15.972], [9.078, 9.902, 16.973], [6.006, 3.551, 17.794], [6.469, 1.186, 18.815]]}, "structure_after_r2SCAN": {"cell_angstrom": [10.5, 10.5, 28.0], "elements": "O O O O O O Si O Si Si Si O O O O O Si Si Si O O O O O O Si Si Si O O O Si O O O O Si O O O O Si O O O O Si Si O O Si Si O O Si O O O O O Si Si Si Si O O O Si O O O Si O O Hf O O Hf O Hf O O O Hf O Hf O O O O Hf O Hf Hf Hf Hf O O O O O O Hf O O O Hf O Hf O O O O Hf O O Hf Hf O O O Hf O O Hf O Hf O O O Hf Hf O O O Hf Hf O O O O Hf O O Dy Dy Dy O O O Dy O O O", "tags": "1011100110110100010100100110001000010111100100001000111100111110010101012111221222212211122121112112112221111211222212122112211221112212211122211111111111", "positions_angstrom": [[7.985, 2.704, 9.684], [5.072, 6.774, 6.446], [5.67, 5.949, 9.877], [8.413, 4.57, 11.58], [0.187, 6.366, 10.375], [7.881, 7.636, 6.109], [1.552, 8.604, 6.451], [5.935, 8.461, 10.734], [4.082, 5.558, 9.762], [4.148, 9.952, 6.284], [8.192, 0.408, 11.687], [3.172, 6.673, 10.429], [2.979, 3.093, 6.353], [3.888, 2.223, 12.346], [3.766, 5.393, 8.176], [9.77, 1.144, 8.541], [4.413, 2.364, 6.585], [5.751, 9.071, 12.221], [8.202, 1.289, 8.944], [3.792, 4.106, 10.451], [1.189, 4.68, 7.935], [5.832, 3.13, 6.277], [1.946, 0.441, 12.058], [2.469, 7.542, 7.316], [9.342, 5.638, 5.388], [9.067, 5.608, 10.524], [3.529, 0.734, 11.818], [9.357, 4.074, 5.834], [6.7, 7.83, 8.3], [0.802, 9.751, 7.315], [0.779, 8.646, 12.555], [0.252, 5.694, 8.796], [4.373, 0.968, 5.736], [9.897, 6.681, 7.796], [2.63, 5.498, 5.853], [8.068, 6.866, 10.35], [3.447, 0.871, 8.738], [8.086, 1.947, 12.154], [0.737, 9.861, 9.963], [6.071, 3.21, 11.272], [8.777, 1.029, 14.733], [7.42, 2.819, 6.557], [1.883, 1.278, 8.554], [8.004, 3.712, 15.222], [0.444, 3.66, 5.746], [4.423, 2.023, 8.173], [1.805, 4.212, 6.478], [0.62, 0.262, 8.554], [0.426, 3.685, 15.482], [3.784, 10.035, 7.876], [9.432, 7.019, 6.255], [6.34, 7.835, 6.723], [7.093, 10.027, 12.516], [9.555, 4.688, 9.301], [6.575, 7.282, 9.821], [0.491, 7.432, 15.21], [8.34, 2.939, 5.148], [7.462, 1.465, 7.49], [4.758, 4.826, 12.76], [3.835, 0.62, 10.249], [4.598, 3.588, 11.772], [7.773, 2.136, 15.413], [0.12, 8.724, 14.215], [3.541, 6.37, 6.901], [8.438, 3.956, 7.232], [7.831, 0.182, 10.081], [2.795, 9.296, 5.579], [7.652, 3.167, 11.193], [5.598, 9.187, 6.159], [9.735, 0.07, 11.943], [0.24, 7.899, 5.712], [0.694, 10.018, 11.595], [7.359, 2.451, 20.67], [2.921, 6.958, 13.966], [9.464, 4.173, 16.79], [5.744, 7.965, 13.372], [7.358, 9.452, 20.671], [3.52, 0.698, 21.168], [8.571, 0.635, 19.101], [0.854, 5.947, 22.263], [7.402, 0.7, 22.628], [9.886, 5.949, 20.869], [9.886, 2.448, 20.871], [7.333, 2.233, 18.608], [2.149, 4.197, 22.639], [0.855, 2.447, 22.263], [2.967, 4.264, 18.862], [5.412, 5.557, 18.094], [3.464, 9.358, 17.042], [7.402, 4.199, 22.626], [6.109, 2.446, 22.258], [1.058, 5.216, 13.278], [8.772, 4.198, 21.155], [1.914, 2.33, 18.546], [4.206, 4.24, 17.108], [9.788, 7.552, 17.074], [-0.292, 0.697, 22.684], [6.383, 1.29, 15.421], [5.52, 6.765, 15.813], [4.962, 0.696, 22.689], [3.301, 7.689, 19.071], [6.057, 9.337, 16.729], [0.855, 9.446, 22.264], [-0.292, 4.198, 22.685], [2.108, 5.951, 20.682], [8.23, 4.194, 18.874], [4.701, 6.262, 14.136], [8.426, 6.044, 16.899], [4.733, 7.715, 17.35], [9.885, 9.447, 20.872], [3.057, 6.247, 16.974], [0.456, 5.699, 17.166], [4.633, 9.447, 20.876], [6.109, 5.946, 22.257], [2.149, 0.7, 22.64], [4.962, 7.696, 22.688], [1.924, 6.185, 18.548], [8.772, 0.698, 21.156], [8.68, 7.656, 18.963], [2.107, 2.452, 20.68], [7.36, 5.951, 20.67], [7.24, 6.053, 18.584], [0.832, 7.985, 18.304], [2.15, 7.7, 22.637], [3.521, 7.697, 21.166], [0.746, 10.069, 14.802], [1.624, 5.441, 15.09], [4.962, 4.197, 22.688], [7.401, 7.699, 22.625], [1.04, 0.548, 17.767], [2.165, 9.562, 18.504], [7.386, 9.487, 18.442], [-0.292, 7.696, 22.685], [4.633, 2.447, 20.876], [3.09, 2.451, 16.927], [6.109, 9.446, 22.258], [8.773, 7.697, 21.155], [8.563, 2.138, 16.943], [3.285, 0.717, 19.078], [6.163, 7.848, 18.775], [4.633, 5.946, 20.874], [3.52, 4.197, 21.167], [2.107, 9.453, 20.681], [0.24, 3.16, 18.066], [4.764, 0.808, 16.997], [1.825, 6.711, 12.065], [7.435, 9.65, 14.962], [3.589, 4.648, 15.194], [4.466, 10.057, 12.436], [9.045, 8.596, 14.04], [0.178, 1.318, 15.862], [8.711, 9.234, 16.811], [5.711, 2.93, 17.539], [6.124, 0.597, 18.631]]}, "notes_on_the_results": {"known_limit": "Where our DFT code holds a lanthanide's 4f shell in the core, it uses pslibrary's PAW files with an added f projector. That projector was set by agreement with VASP, so a repeat in VASP isn't wholly independent. "}, "run_times": ["melt and quench of 2 cells with the learned potential PET-MAD, 64 runs (154 atoms): 2,453 to 8,651 s each on 4 vCPUs (AMD EPYC, Intel Xeon).", "r²SCAN relaxation in our DFT code, 128 runs (154 atoms): 119 to 1,497 s each on 16 vCPUs (AMD EPYC, Intel Xeon).", "HSE06 single point in our DFT code, 4 runs (154 atoms): 420 to 805 s each on 16 vCPUs (AMD EPYC, Intel Xeon)."]}